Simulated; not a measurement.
{"formula": "ScAgZn11", "space_group": "C2/m", "property": "plasma frequency and Fermi velocity", "method": {"name": "r²SCAN", "program": "The DFT code and BoltzTraP2 26.3.1", "known_error": "In our tests on 28 metals, its plasma frequencies missed the measured ones by 13% in the median and were mostly too high, most of all in the magnets Fe and FeSn, at 1.7 and 2.6 times the measured."}, "notes": ["BoltzTraP2 interpolated the bands from 6538 irreducible k-points. The sums over the Fermi surface are at 300 K, without spin–orbit coupling. The plasma frequency is Drude's, unscreened. All electrons are taken to have one mean free path λ, which isn't calculated. Correlations that make electrons heavier are left out."], "values": {"plasma_frequency_eV": 5.58, "rms_fermi_velocity_1e5_m_per_s": 8.46, "resistivity_times_mean_free_path_1e-16_ohm_m2": 14.1, "lowest_plasma_frequency_eV": 5.09, "highest_plasma_frequency_eV": 6.43, "resistivity_times_mean_free_path_along_best_axis_1e-16_ohm_m2": 11.4, "resistivity_times_mean_free_path_along_worst_axis_1e-16_ohm_m2": 16.1}, "structure": {"cell": {"a": 5.116, "b": 12.36, "c": 6.698, "beta": 112.29}, "sites": [["Sc", "2a", 0, 0, 0], ["Ag", "2c", 0, 0, 0.5], ["Zn", "2d", 0, 0.5, 0.5], ["Zn", "4e", 0.25, 0.25, 0], ["Zn", "8j", 0.0981, 0.3925, 0.2101], ["Zn", "8j", 0.1799, 0.1776, 0.3495]], "relaxed_in": "r²SCAN", "starting_structure": "a calculated one from the Alexandria database"}, "ground_state": {"method": "r²SCAN", "program": "dft", "energy_above_hull_meV_per_atom": 27, "magnetic_order": "none"}, "notes_on_the_results": {"notes": ["The plasma frequency is 6.43 eV at 5° from a, 5.11 at 5° from the normal to the ab plane and 5.09 along b, with a root mean square of 5.58. On their own k-mesh, these sums have 0.25 states per eV and atom at the Fermi level.", "The resistivity times λ is 11.4 × 10⁻¹⁶ Ω m² at 3° from a and 16.1 across that direction, with a harmonic mean of 14.1."]}, "run_times": {"this_property": ["r²SCAN single point with band energies, 13 runs (13 atoms, 240 k-points): from 13 s (bands at 125 k-points) to 50 s (bands at 1,635 k-points) on 16 vCPUs (AMD EPYC), summing to 7.3 min.", "BoltzTraP2, band interpolation and Boltzmann transport, 4 runs (13 atoms, 7 bands): from 8 s (125 irreducible k-points) to 46 s (2,390 irreducible k-points) on 4 vCPUs, summing to 75 s.", "BoltzTraP2, band interpolation and Boltzmann transport (13 atoms, 7 bands, 6,538 irreducible k-points): 2.3 min on 32 vCPUs (AMD EPYC).", "Together these used 3.3 vCPU-hours."]}}